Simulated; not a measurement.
{"formula": "Mn2CoZn", "space_group": "P4mm", "property": "plasma frequency and Fermi velocity", "method": {"name": "r²SCAN", "program": "The DFT code and BoltzTraP2 26.3.1", "known_error": "In our tests on 28 metals, its plasma frequencies missed the measured ones by 13% in the median and were mostly too high, most of all in the magnets Fe and FeSn, at 1.7 and 2.6 times the measured."}, "notes": ["BoltzTraP2 interpolated the bands from 354 irreducible k-points. The sums over the Fermi surface are at 300 K, without spin–orbit coupling. The plasma frequency is Drude's, unscreened. All electrons are taken to have one mean free path λ, which isn't calculated. Correlations that make electrons heavier are left out.", "These are the figures of the magnetic order that is given, and can change much with that order.", "The remaining notes are on the crystal's structure and ground state.", "r²SCAN puts the magnetic metals Cr, Fe and Co too low in energy beside many of their compounds, so one that has been made can seem unstable, most of all where that element is among its competing phases.", "r²SCAN can give a metal moments that are too large, or that the real one lacks, and can choose the wrong order.", "r²SCAN's large moments on Mn made several metals' volumes over 5% too large in our tests."], "caution": "The crystal's structure or ground state is in some doubt; see the notes after the results.", "values": {"plasma_frequency_eV": 4.14, "rms_fermi_velocity_1e5_m_per_s": 4.91, "resistivity_times_mean_free_path_1e-16_ohm_m2": 14.4, "lowest_plasma_frequency_eV": 3.73, "highest_plasma_frequency_eV": 4.33, "resistivity_times_mean_free_path_along_best_axis_1e-16_ohm_m2": 13.0, "resistivity_times_mean_free_path_along_worst_axis_1e-16_ohm_m2": 18.3, "spin_polarisation_of_current_percent": 21}, "structure": {"cell": {"a": 3.008, "c": 5.759}, "sites": [["Mn", "1a", 0, 0, 0], ["Mn", "1b", 0.5, 0.5, 0.263], ["Co", "1a", 0, 0, 0.4938], ["Zn", "1b", 0.5, 0.5, 0.723]], "relaxed_in": "r²SCAN", "starting_structure": "a calculated one from the Alexandria database"}, "ground_state": {"method": "r²SCAN", "program": "dft", "energy_above_hull_meV_per_atom": 77, "magnetic_order": "ferrimagnetic", "kind_of_order_is_decided_in_this_method": false}, "notes_on_the_results": {"notes": ["The plasma frequency is 4.33 eV in the ab plane and 3.73 along c, with a root mean square of 4.14.", "The resistivity times λ is 13.0 × 10⁻¹⁶ Ω m² in the ab plane and 18.3 along c, with a harmonic mean of 14.4.", "The mean plasma frequency is 3.22 eV for the majority spin and 2.61 eV for the minority spin, which add in squares. In these sums the two spins have 0.22 and 0.13 states per eV and atom, with root-mean-square velocities of 4.80 and 5.08 × 10⁵ m/s. With one relaxation time, the current's spin polarisation is 21%, in favour of the majority spin.", "The remaining notes are on the crystal's structure and ground state.", "The magnetic order is undecided, since the lowest states are too close to rank with confidence."]}, "run_times": {"this_property": ["r²SCAN single point with band energies (4 atoms, 3,872 k-points, bands at 140 k-points, spin-polarised): 37 s on 4 vCPUs (AMD EPYC).", "r²SCAN single point with band energies, 2 runs (4 atoms, 3,872 k-points, spin-polarised): 10 s (bands at 320 k-points) and 14 s (bands at 354 k-points) on 16 vCPUs (AMD EPYC).", "BoltzTraP2, band interpolation and Boltzmann transport, 2 runs (4 atoms, 5 bands): 6 s (354 irreducible k-points) and 8 s (140 irreducible k-points) on 4 vCPUs (AMD EPYC).", "Together these used 9.8 vCPU-minutes."]}}